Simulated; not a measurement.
{"formula": "Ga2SiTe", "space_group": "I-42d", "property": "surface energy and band edges", "of": {"face": "(1 0 1)", "terminations": ["Ga, with Si at 0.40 Å beneath it as cut", "Te, with Ga at 0.66 Å beneath it as cut"]}, "method": {"name": "r²SCAN+rVV10 on a slab", "program": "dft"}, "notes": ["The cut breaks 7.7 Ga–Te (2.73 Å) and 2.6 Ga–Si (2.39 Å) bonds per nm², for the two new faces together.", "The slab's two sides differ, so its energy and stress are their means, and any pair of numbers is in the order of the terminations.", "The slab is bare and stoichiometric. A learned potential (PET-OMat) chose its cut.", "The values leave out spin–orbit coupling.", "The remaining notes are on the crystal's structure and ground state.", "Without spin–orbit coupling, a narrow gap in r²SCAN+rVV10 of a compound of Sb, Te, Hg or Tl can be too wide as well as too narrow.", "With spin–orbit coupling a gap in r²SCAN+rVV10 is usually too narrow, so it needn't be nearer the real one than the gap without."], "caution": "Some of these results are doubtful; see the notes after them.", "structure": {"cell": {"a": 5.882, "c": 11.786}, "sites": [["Ga", "8d", 0.2003, 0.25, 0.125], ["Si", "4a", 0, 0, 0], ["Te", "4b", 0, 0, 0.5]], "relaxed_in": "r²SCAN+rVV10", "starting_structure": "a calculated one from the Alexandria database", "slab": {"atoms": 32, "thickness_A": 21.1, "surface_cell": {"a": 5.88, "b": 7.21, "gamma": 114.1}}}, "values": {"mean_surface_energy_J_per_m2": null, "ionisation_energy_eV": null, "electron_affinity_eV": null}, "ground_state": {"method": "r²SCAN+rVV10", "program": "dft", "energy_above_hull_meV_per_atom": 28, "magnetic_order": "none"}, "notes_on_the_results": {"notes": ["As cut, the slab has an electric field inside, from a polar cut or from charge that passes between its sides, and it wasn't relaxed. Another termination of this face needn't have one. Such a field tilts a slab's levels, and makes its energy depend on its thickness. So its figures are unreliable, and none is given as a value."], "on_the_method": {"known_error": "None applies, since it gives no value."}}, "run_times": {"this_property": ["The learned potential PET-OMat, first guess at the structure, which DFT may not use (8 atoms): 8 s on 4 vCPUs (AMD EPYC).", "The learned potential PET-OMat, screening and relaxations of candidate slabs, 3 runs (at most 128 atoms): from 69 s (1 face) to 6.9 min (13 faces) on 16 vCPUs, summing to 9.5 min.", "r²SCAN+rVV10 relaxation in a fixed cell (24 atoms, 9 k-points, cell with vacuum, 5 steps): 4 s on one H100 GPU.", "r²SCAN+rVV10 relaxation in a fixed cell (40 atoms, 16 k-points, cell with vacuum, 6 steps): 2.8 min on 16 vCPUs (Intel Xeon).", "r²SCAN+rVV10 single point, 4 runs: from 10 s (8 atoms, 150 k-points) to 1.7 min (40 atoms, 16 k-points, cell with vacuum) on 4 vCPUs, summing to 2.9 min.", "r²SCAN+rVV10 single point (16 atoms, 105 k-points): 3 s on one H100 GPU.", "r²SCAN+rVV10 single point with band energies, 3 runs (cell with vacuum): from 48 s (32 atoms, 25 k-points, bands at 28 k-points) to 2.3 min (64 atoms, 15 k-points, bands at 18 k-points) on 16 vCPUs (AMD EPYC), summing to 4.1 min.", "r²SCAN+rVV10 single point with band energies (8 atoms, 75 k-points, bands at 1 k-point): 8 s on 4 vCPUs (Intel Xeon Platinum 8488C).", "HSE06 single point with band energies (8 atoms, 75 k-points, bands at 4 k-points): 20 s on 16 vCPUs (AMD EPYC).", "r²SCAN+rVV10 single point, 5 runs: from 12 s (8 atoms, 60 k-points) to 31 s (24 atoms, 9 k-points, cell with vacuum) on 4 vCPUs, summing to 1.8 min.", "r²SCAN+rVV10 single point, 11 runs: from 16 s (24 atoms, 25 k-points, cell with vacuum) to 2.7 min (64 atoms, 49 k-points, cell with vacuum) on 16 vCPUs (AMD EPYC), summing to 9.2 min.", "HSE06 single point, 3 runs (cell with vacuum): from 40 s (24 atoms, 9 k-points) to 3.0 min (48 atoms, 6 k-points) on 16 vCPUs (AMD EPYC), summing to 4.8 min.", "r²SCAN+rVV10 relaxation in a fixed cell, 4 runs (cell with vacuum): from 18 s (24 atoms, 9 k-points, 5 steps) to 68 s (48 atoms, 6 k-points, 10 steps) on 16 vCPUs (AMD EPYC), summing to 3.2 min.", "r²SCAN+rVV10 single point with band energies (8 atoms, 32 k-points, bands at 1 k-point): 4 s on 4 vCPUs (AMD EPYC 9R45).", "Together these used 9.4 vCPU-hours and 7 s of an H100.", "These runs were for 5 cuts of its faces together."]}}